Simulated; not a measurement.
{"formula": "KHgNiCl6", "space_group": "C2", "property": "relaxed structure and formation energy", "method": {"name": "r²SCAN+U+rVV10 (U = 2.4 eV on Ni)", "program": "dft", "known_error": "On oxides and halides with a U in our tests, it missed measured formation enthalpies by 0.03 eV per atom and volumes by 2% on average. Its competing phases and elements may have used any of our builds. Put on one zero, their energies agreed within 0.13 meV per atom in nine of ten, but about one magnetic run in fifty ended in another state."}, "notes": ["A learned potential took the relaxation's first steps, and DFT finished it. No distortion of lower symmetry was looked for, except any that an order of spins or orbitals brings, so the crystal may be unstable against one.", "The values with spin–orbit coupling rest on a further run, with no atom moved and the spins started along c. All the others leave it out.", "The hull is built from a list of measured and predicted phases of these elements, in the same method. Most of those were relaxed by a learned potential and then loosely by DFT, which in a few left the potential's cell as it was.", "The energies of the metals with a U, and of O₂, F₂ and Cl₂, each have a shift that is fitted to measured formation enthalpies.", "A label such as Cl1 counts that element's sites, in the structure's order.", "The formation energy is relative to bcc K, solid Hg, Ni's fitted energy and Cl₂'s fitted energy.", "Our list of phases has no other structure of this formula, so none was compared.", "In our tests on five chlorides and bromides, the gap in r²SCAN with a U was up to 1.5 eV too narrow.", "r²SCAN+U+rVV10 can choose the wrong magnetic order, or give one to a crystal that really has none."], "caution": "Some of these results are doubtful; see the notes after them.", "values": {"formation_energy_eV_per_atom": -1.014, "energy_above_hull_meV_per_atom": 113, "band_gap_eV": 0.13, "gap_is_direct": false, "least_direct_gap_eV": 0.21, "density_g_per_cm3": 3.49, "volume_Å3_per_atom": 26.99, "magnetic_order": "ferromagnetic", "kind_of_order_is_decided_in_this_method": false, "net_moment_μB_per_formula_unit": 1.0, "formation_energy_with_spin_orbit_eV_per_atom": -1.014, "band_gap_with_spin_orbit_eV": 0.13, "dimensions_of_bonding": 3, "is_polar": true, "nearest_neighbours_Å": {"Ni–Cl": 2.33, "Hg–Cl": 2.52, "K–Cl": 3.06}, "neighbours": {"K": "6 Cl (2 at 3.06, 2 at 3.08 and 2 at 3.10 Å) [KCl₆ octahedron, angles 80 to 107°]", "Hg": "6 Cl (2 at 2.52, 2 at 2.55 and 2 at 2.77 Å) [HgCl₆ octahedron, uneven bonds, angles 78 to 98°]", "Ni": "6 Cl (2 at 2.33, 2 at 2.38 and 2 at 2.46 Å) [NiCl₆ octahedron, angles 86 to 101°]", "Cl1": "1 Ni at 2.38 Å, 1 Hg at 2.55 Å (Ni–Cl–Hg 97°) and 1 K at 3.08 Å", "Cl2": "1 Ni at 2.33 Å, 1 Hg at 2.77 Å and 1 K at 3.06 Å", "Cl3": "1 Ni at 2.46 Å, 1 Hg at 2.52 Å (Ni–Cl–Hg 98°) and 1 K at 3.10 Å"}, "shortest_distances_of_other_pairs_Å": {"Hg–Ni": 3.7}, "lowest_mixture_of_other_formulas": [{"formula": "NiCl2", "space_group": "R-3m", "share_of_atoms": 0.333, "formation_energy_eV_per_atom": -1.039, "structure_is_from": "the Materials Project"}, {"formula": "KHg5Cl11", "space_group": "C2/m", "share_of_atoms": 0.236, "formation_energy_eV_per_atom": -0.954, "structure_is_from": "the Materials Project"}, {"formula": "KCl3", "space_group": "Pnma", "share_of_atoms": 0.222, "formation_energy_eV_per_atom": -1.197, "structure_is_from": "our own calculations"}, {"formula": "KHgCl3", "space_group": "Pnma", "share_of_atoms": 0.208, "formation_energy_eV_per_atom": -1.391, "structure_is_by_analogy": true}], "energy_above_that_mixture_meV_per_atom": 113}, "structure": {"cell": {"a": 6.736, "b": 10.764, "c": 6.71, "beta": 92.98}, "sites": [["K", "2a", 0, 0, 0], ["Hg", "2b", 0, 0.6756, 0.5], ["Ni", "2b", 0, 0.3321, 0.5], ["Cl", "4c", 0.1273, 0.4933, 0.7134], ["Cl", "4c", 0.1652, 0.195, 0.721], ["Cl", "4c", 0.2076, 0.8283, 0.7042]], "relaxed_in": "r²SCAN+U+rVV10 (U = 2.4 eV on Ni)", "before_relaxation": {"source": "a calculated one from the Alexandria database", "space_group": "C2", "cell": {"a": 6.974, "b": 10.996, "c": 6.823, "beta": 93.53}, "sites": [["K", "2a", 0, 0, 0], ["Hg", "2b", 0, 0.6827, 0.5], ["Ni", "2b", 0, 0.3325, 0.5], ["Cl", "4c", 0.1294, 0.4783, 0.6957], ["Cl", "4c", 0.1506, 0.1931, 0.693], ["Cl", "4c", 0.22, 0.8231, 0.7176]]}}, "notes_on_the_results": {"notes": ["Another state ties with parallel spins, which are shown by convention.", "Through its 6 Cl, Hg shares edges with 3 Ni. Through its 6 Cl, Ni shares edges with 3 Hg. That count leaves out K.", "The magnetic order is undecided, since the lowest states are too close to rank with confidence.", "Occupations of the d shells' natural orbitals, out of 1 for each spin, with U = 2.4 eV on Ni: Ni, majority 1.00 × 3, 0.99, 0.97 and minority 1.00 × 3, 0.20, 0.16.", "The electrons with a U may settle in several states, and this is the lowest that a search found in this cell.", "The band gap is indirect, from the zone-boundary point k = (0, 0, 0.5) to a point near k = (0, 0.63, 0.46). Both edges of the gap belong to the majority spin. The least direct gap within one spin lies at a point near k = (0, 0.54, 0.5). Here k is in the reciprocal axes of the conventional cell.", "Spin–orbit coupling changes the gap by at most a third, and on average narrows the direct gaps by under a third of the least one, so the bands are taken not to be inverted by it."]}, "run_times": {"relaxation_and_ground_state": ["The learned potential PET-OMat, first guess at the structure, which DFT may not use (9 atoms): 10 s on 4 vCPUs (Intel Xeon).", "r²SCAN+U+rVV10 single point, 6 runs (9 atoms): from 19 s (84 k-points, light settings) to 38 s (84 k-points, spin-polarised, light settings) on 4 vCPUs (Intel Xeon), summing to 2.8 min.", "r²SCAN+U+rVV10 single point, 22 runs (spin-polarised): from 7 s (9 atoms, 90 k-points, light settings) to 55 s (18 atoms, 96 k-points) on 16 vCPUs, summing to 8.5 min.", "r²SCAN+U+rVV10 search for the lowest filling of the orbitals, 2 runs (9 atoms, 12 k-points, spin-polarised, light settings): 40 to 54 s each on 4 vCPUs (Intel Xeon).", "r²SCAN+U+rVV10 relaxation, 2 runs (spin-polarised): 54 s (9 atoms, 72 k-points, 11 steps) and 85 s (18 atoms, 36 k-points, 12 steps) on 16 vCPUs (Intel Xeon).", "r²SCAN+U+rVV10 single point with band energies, 4 runs (9 atoms, spin-polarised): from 20 s (60 k-points, bands at 19 k-points) to 42 s (192 k-points, bands at 15 k-points) on 16 vCPUs, summing to 1.8 min.", "r²SCAN+U+rVV10+SOC single point with band energies, 2 runs (9 atoms, 60 k-points): 26 s (bands at 19 k-points) and 43 s (with a search for the band edges over many further k-points) on 16 vCPUs (Intel Xeon).", "Together these used 4.0 vCPU-hours."]}}